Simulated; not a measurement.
{"formula": "ScBO3", "space_group": "R-3c", "property": "point defect", "of": {"defect": "interstitial B"}, "method": {"name": "HSE06 supercell at one k-point, with the atoms held where r²SCAN left them after a search in PBEsol, and corrected for its size", "program": "VASP 6.6.1, with our DFT code for the band gap and the permittivities, and pydefect 0.10.1 for the correction", "known_error": "This sort of defect wasn't checked systematically, but donors' levels deeper than 0.1 eV were 0.3 eV from measured ones on average, and anion vacancies' 0.5 eV."}, "notes": ["Only its likeliest places were calculated, so a lower one may have been missed. Only the nearest neighbours are listed, so longer bonds may be left out.", "The remaining notes are on the crystal's structure and ground state.", "The gap in r²SCAN is typically 20 to 30% too narrow, by our tests."], "caution": "Some of these results are doubtful; see the notes after them.", "structure": {"cell": {"a": 4.763, "c": 15.302}, "sites": [["Sc", "6b", 0, 0, 0], ["B", "6a", 0, 0, 0.25], ["O", "18e", 0.2893, 0, 0.25]], "relaxed_in": "r²SCAN", "starting_structure": "a measured one from the Crystallography Open Database"}, "values": {"host_band_gap_eV": 6.3, "stable_charges": [3, 1, -1], "further_charges_may_be_stable": true, "transition_levels": [{"charges": "+3/+1", "above_valence_band_eV": 3.75, "below_conduction_band_eV": 2.55}, {"charges": "+1/-1", "above_valence_band_eV": 5.31, "below_conduction_band_eV": 0.98}]}, "ground_state": {"method": "r²SCAN", "program": "our DFT code", "energy_above_hull_meV_per_atom": 0, "magnetic_order": "none"}, "notes_on_the_results": {"notes": ["Charges from +3 to −1 were calculated, in a supercell of 80 atoms whose images lie 9.5 Å apart. There, at one mean-value k-point, away from Γ, VASP relaxed about 35 defect structures with PBEsol, and then, with r²SCAN, the best at each charge that the defect held. A relaxation stops, often at its first step in the second functional, once it is predicted to gain under 4 meV more in the first or 8 meV in the second, and that gain is counted. One that runs out of steps may have up to 50 meV left. The size correction (after Kumagai and Oba) uses a static permittivity of 12.6 to 13.4 by axis.", "VASP then ran HSE06 on nine of the defect's structures and on the perfect cell, with the atoms held. Those are the states that were stable in r²SCAN or might become so, and the hybrid hasn't tested any other charge. The valence-band top is the perfect cell's highest level, moved by r²SCAN's step from its k-point to the true top, and the gap of 6.3 eV is HSE06's by our DFT code.", "As the Fermi level rises through the gap, the defect's charge goes from +3 to +1, then −1. (+3/+1) lies 3.75 eV above the valence-band top and 2.55 eV below the conduction-band bottom. It takes more than one electron at once (negative U), and there the charge +2 lies 0.87 eV higher. (+1/−1) lies 5.31 eV above the valence-band top and 0.98 eV below the conduction-band bottom. It takes more than one electron at once, but there the charge 0 lies 0.03 eV higher, so near that a negative U isn't shown.", "At a charge of +3, it has 3 O at 1.33 to 1.42 Å, and one B atom has moved 1.2 Å away from it. At a charge of +1, it has 2 O at 1.36 to 1.45 Å and 1 B at 1.60 Å. At a charge of −1, it has 2 O at 1.45 to 1.53 Å and 1 B at 1.63 Å.", "HSE06 often makes so wide a gap too narrow, by a few tenths of an eV or, in the widest, by over 2 eV, so levels may lie further from one edge or both than is given, and one just inside the true gap may be missed.", "The search started with this B in the crystal's open spaces, in a bond, and sharing a site with an atom of each element, though the outermost charges may have begun only in the open spaces. Where that left a charge with several likely forms, r²SCAN relaxed each, and chose among them. At +3, +1, 0 and −1 the hybrid was also run on a form or spin that lay a little higher, and took the lower by its own energies. A lower form that none of the starts leads to isn't ruled out."]}, "run_times": {"this_property": ["Our DFT code, r²SCAN single point (10 atoms, 108 k-points): 5 s on 4 vCPUs (AMD EPYC).", "Our DFT code, HSE06 single point with band energies (10 atoms, 4×4×4 k-mesh, bands at 1 k-point): 11 s on 16 vCPUs (AMD EPYC).", "Our DFT code, r²SCAN single point with band energies (10 atoms, 196 k-points, bands at 4 k-points): 7 s on 4 vCPUs (AMD EPYC).", "Our DFT code, r²SCAN DFPT Γ-point phonons, permittivity and Born charges with their ground state (10 atoms, 108 k-points, further k-points of its own for the field's response): 11 s on 16 vCPUs (AMD EPYC).", "pydefect, finite-size charge corrections, 48 runs: 2 to 4 s each on 4 vCPUs, summing to 2.3 min.", "Its runs, timed or not, include those on the perfect crystal, and the semilocal search for the defect's structures."]}}